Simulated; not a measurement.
{"formula": "RuZn13", "space_group": "C2/m", "property": "Bader charges", "method": {"name": "r²SCAN, with Bader's analysis of the density", "program": "our DFT code", "known_error": "In our tests on over 100 crystals, our DFT code's and VASP's mean charges of an element differed by 0.01 e in the median, and by about 0.3 e at most, in perchlorates, where our DFT code's match a calculation with all the electrons."}, "notes": ["Sites are numbered by element in the order of the structure's list, and are given only where an element's atoms differ by 0.05 e or more.", "A Bader charge is not an oxidation state: in a salt it's usually smaller, and in an alloy it also counts how the atoms share the space.", "Our own script averages the atoms' charges, and gives any maximum of the density on a bond between two like atoms of a non-metal or metalloid to those atoms.", "Electrons between the atoms, as in an electride, count as an atom's unless the density has a maximum there."], "values": {"mean_charges_e": {"Ru": -0.81, "Zn": 0.06}, "charges_of_unlike_sites_e": {"Zn1": 0.12, "Zn2": 0.1, "Zn3": -0.13, "Zn4": 0.11, "Zn5": 0.08}, "mean_basin_volumes_Å3": {"Ru": 17.0, "Zn": 14.2}}, "structure": {"cell": {"a": 10.727, "b": 7.505, "c": 5.084, "beta": 100.65}, "sites": [["Ru", "2a", 0, 0, 0], ["Zn", "2c", 0, 0, 0.5], ["Zn", "4i", 0.2247, 0, 0.8713], ["Zn", "4i", 0.3857, 0, 0.5616], ["Zn", "8j", 0.0776, 0.2985, 0.8176], ["Zn", "8j", 0.1781, 0.1834, 0.3011]], "relaxed_in": "r²SCAN", "starting_structure": "a calculated one, made by putting other elements into a structure from the Materials Project or the Crystallography Open Database and relaxing it with the learned potential PET-OMat"}, "ground_state": {"method": "r²SCAN", "program": "our DFT code", "energy_above_hull_meV_per_atom": 0, "magnetic_order": "none"}, "run_times": {"this_property": ["Our DFT code, r²SCAN single point with Bader charges (14 atoms, 480 k-points): 33 s on 16 vCPUs (AMD EPYC)."]}}